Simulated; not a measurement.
{"formula": "Sr8RuIr3O16", "space_group": "I-4", "property": "Mössbauer parameters", "of": {"nucleus": "99Ru"}, "method": {"name": "r²SCAN", "program": "dft", "known_error": "In our tests its isomer shifts missed 11 measured ones by 0.06 mm/s on average, of a range of 1.9."}, "notes": ["The parameters are for atoms at rest. Velocities are for the γ ray of 89.4 keV. The coupling is eQVzz, for the excited level's tabulated quadrupole moment Q of +231 mb (Stone, IAEA, INDC(NDS)-0833, 2021).", "The hyperfine field rests on the calculated magnetic order, leaves out its orbital and dipolar parts, which can be as large, and isn't given as a value. In our tests on two oxides, with parallel spins, it was 0.9 and 2.9 times the measured one.", "The isomer shift is against Ru metal, from the density at the nucleus by a straight line that is fitted to the measured shifts of 11 sites. Four of those are complex ions, which we calculated in salts of our own choice. We haven't compared this nucleus's calculated couplings with measured ones.", "Spin–orbit coupling is left out, which can move the gradients at and beside Ir. In our tests it moved some heavy elements' by next to nothing, and Bi's in Bi₂Se₃ by over half.", "The gradients are those of the magnetic state, whose order, uneven filling of the orbitals or slight distortion can give a site a gradient or an asymmetry that the structure's symmetry forbids.", "The gradient at Ru depends on how its open d shell is filled, which spin–orbit coupling, left out here, can change. In our tests on four salts of Fe with nearly degenerate d orbitals, the splittings were mostly 1.6 to 3 times too large.", "The remaining notes are on the crystal's structure and ground state.", "Without a U, r²SCAN can turn an insulating oxide or halide with moments into a metal.", "The magnetic orders were compared without spin–orbit coupling, which is strong on Ru and Ir, and can change which is lowest.", "r²SCAN can give a metal moments that are too large, or that the real one lacks, and can choose the wrong order."], "caution": "The crystal's structure or ground state is in some doubt; see the notes after the results.", "values": {"sites": {"Ru": {"isomer_shift_mm_per_s": -0.17, "quadrupole_coupling_mm_per_s": -0.07, "Vzz_1e21_V_per_m2": -0.88, "asymmetry": 0.17, "Vzz_axis": "along c (towards a neighbouring O)", "contact_hyperfine_field_T": null}}}, "structure": {"cell": {"a": 5.47, "c": 25.885}, "sites": [["Sr", "4e", 0, 0, 0.1755], ["Sr", "4e", 0, 0, 0.3247], ["Sr", "4f", 0, 0.5, 0.0744], ["Sr", "4f", 0, 0.5, 0.5744], ["Ru", "2a", 0, 0, 0], ["Ir", "2b", 0, 0, 0.5], ["Ir", "2c", 0, 0.5, 0.25], ["Ir", "2d", 0, 0.5, 0.75], ["O", "4e", 0, 0, 0.0794], ["O", "4e", 0, 0, 0.4195], ["O", "4f", 0, 0.5, 0.1702], ["O", "4f", 0, 0.5, 0.6703], ["O", "8g", 0.193, 0.193, 0.25], ["O", "8g", 0.2033, 0.2895, 0]], "relaxed_in": "r²SCAN", "starting_structure": "a guess, made by putting other elements into another crystal's structure, and relaxing or resizing it with learned potentials"}, "ground_state": {"method": "r²SCAN", "program": "dft", "energy_above_hull_meV_per_atom": 3, "magnetic_order": "antiferromagnetic", "kind_of_order_is_decided_in_this_method": false}, "notes_on_the_results": {"notes": ["At Ru the calculation gives a contact hyperfine field of size 39.0 T.", "By Löwdin's projections, Ru's d orbitals hold 6.16 electrons, and dxy + dx²−y² − (dxz + dyz)/2 − dz² is −0.15, with z along the axis of Vzz. These counts move charge from anions to cations, so they compare only between sites with like neighbours, and to about 0.03 electron. A positive imbalance makes Vzz more positive, but uneven p orbitals, which aren't counted, often outweigh it.", "The remaining notes are on the crystal's structure and ground state.", "The magnetic order is undecided, since the lowest states are too close to rank with confidence.", "In its magnetic order, a distortion shifts atoms by up to 0.01 Å, which is averaged out in the structure that is given.", "Spin–orbit coupling takes the ground state's density of states at the Fermi level from 0.04 to 0.19 per eV per atom."]}, "run_times": {"this_property": ["r²SCAN single point with electric field gradients, 2 runs (56 atoms, spin-polarised): 5.5 min (84 k-points) and 17 min (160 k-points) on 16 vCPUs (AMD EPYC).", "r²SCAN single point (56 atoms, 196 k-points, spin-polarised): 7.8 min on 32 vCPUs (AMD EPYC).", "Together these used 10 vCPU-hours."]}}